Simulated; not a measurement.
{"formula": "C12H10MnN2O6", "space_group": "C2/c", "property": "Bader charges", "method": {"name": "r²SCAN+rVV10, with Bader's analysis of the density", "program": "our DFT code", "known_error": "In our tests on over 100 crystals, our DFT code's and VASP's mean charges of an element differed by 0.01 e in the median, and by about 0.3 e at most, in perchlorates, where our DFT code's match a calculation with all the electrons."}, "notes": ["Sites are numbered by element in the order of the structure's list, and are given only where an element's atoms differ by 0.05 e or more.", "A Bader charge is not an oxidation state: in a salt it's usually smaller, and in an alloy it also counts how the atoms share the space.", "Our own script averages the atoms' charges, and gives any maximum of the density on a bond between two like atoms of a non-metal or metalloid to those atoms.", "The remaining notes are on the crystal's structure and ground state.", "Without a U, the gap in r²SCAN+rVV10 of a compound with moments on an open d shell can be several times too narrow.", "r²SCAN+rVV10 can choose the wrong magnetic order, or give one to a crystal that really has none."], "structure": {"cell": {"a": 11.337, "b": 7.966, "c": 12.618, "beta": 98.48}, "sites": [["N", "8f", 0.0718, 0.0755, 0.3421], ["H", "8f", 0.1211, 0.3045, 0.0292], ["H", "8f", 0.1601, 0.2188, 0.4637], ["H", "8f", 0.1933, 0.4396, 0.2033], ["H", "8f", 0.2127, 0.028, 0.0865], ["H", "8f", 0.2553, 0.2737, 0.2619], ["Mn", "4e", 0, 0.2964, 0.25], ["C", "8f", 0.0282, 0.3751, 0.6451], ["C", "8f", 0.0292, 0.0756, 0.8066], ["C", "8f", 0.0406, 0.2146, 0.8757], ["C", "8f", 0.1098, 0.1975, 0.9759], ["C", "8f", 0.1327, 0.0919, 0.4403], ["C", "8f", 0.1585, 0.0433, 0.0088], ["O", "8f", 0.0293, 0.4887, 0.3686], ["O", "8f", 0.1392, 0.3621, 0.6712], ["O", "8f", 0.1843, 0.319, 0.2174]], "relaxed_in": "r²SCAN+rVV10", "starting_structure": "a measured one from the Crystallography Open Database"}, "values": {"mean_charges_e": {"N": -1.35, "H": 0.32, "Mn": 1.59, "C": 0.47, "O": -1.28}, "charges_of_unlike_sites_e": {"H1": 0.13, "H2": 0.09, "H3": 0.64, "H4": 0.1, "H5": 0.64, "C1": 1.75, "C2": 0.54, "C3": -0.01, "C4": -0.02, "C5": 0.55, "C6": -0.01}, "mean_basin_volumes_Å3": {"N": 13.0, "H": 4.3, "Mn": 10.2, "C": 8.6, "O": 16.6}}, "ground_state": {"method": "r²SCAN+rVV10", "program": "our DFT code", "energy_above_hull_meV_per_atom": 186, "magnetic_order": "antiferromagnetic"}, "notes_on_the_results": {"notes": ["The remaining notes are on the crystal's structure and ground state.", "Its volume ends 5% smaller than in the measured structure from which it began. The calculation leaves out thermal and zero-point expansion."]}, "run_times": {"this_property": ["Our DFT code, r²SCAN+rVV10 single point with Bader charges (124 atoms, 50 k-points, spin-polarised): 9.1 min on 16 vCPUs (AMD EPYC)."]}}